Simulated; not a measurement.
{"formula": "YRh2Bi", "space_group": "P4/mmm", "property": "relaxed structure and formation energy", "method": {"name": "r²SCAN", "program": "dft", "known_error": "On compounds other than oxides and halides in our tests, it missed measured formation enthalpies by 0.06 eV per atom and volumes by 1.6% on average. Its competing phases and elements may have used any of our builds. Put on one zero, their energies agreed within 0.13 meV per atom in nine of ten, but about one magnetic run in fifty ended in another state."}, "notes": ["A learned potential took the relaxation's first steps, and DFT finished it. No distortion of lower symmetry was looked for, except any that an order of spins or orbitals brings, so the crystal may be unstable against one.", "The values with spin–orbit coupling rest on a further run, with no atom moved and the spins started along c. All the others leave it out. In our tests on four compounds of Pb, formation energies lay 0.12 eV per atom below measured enthalpies on average without the coupling, and 0.03 below with it.", "The hull is built from a list of measured and predicted phases of these elements, in the same method. Most of those were relaxed by a learned potential and then loosely by DFT, which in a few left the potential's cell as it was.", "In our tests the cohesive energies of 22 transition metals missed by 0.4 eV per atom on average, and a compound carries its elements' errors in proportion.", "Without spin–orbit coupling, which lowers free atoms of Tl, Pb, Bi and Po, the cohesive energy is too high.", "The states at the Fermi level are averaged over about 0.1 eV.", "The formation energy is relative to hcp Y (ferromagnetic in r²SCAN, unlike the real metal; the moments lower that metal by about 40 meV per Y atom), fcc Rh and rhombohedral Bi."], "caution": "Some of these results are doubtful; see the notes after them.", "values": {"formation_energy_eV_per_atom": -0.554, "energy_above_hull_meV_per_atom": 104, "cohesive_energy_eV_per_atom": 4.88, "band_gap_eV": 0.0, "states_at_fermi_level_per_eV_per_atom": 0.61, "unenhanced_sommerfeld_coefficient_mJ_per_K2_per_mol_of_atoms": 1.45, "density_g_per_cm3": 10.83, "volume_Å3_per_atom": 19.3, "magnetic_order": "ferromagnetic", "kind_of_order_is_decided_in_this_method": false, "net_moment_μB_per_formula_unit": 0.49, "formation_energy_with_spin_orbit_eV_per_atom": -0.507, "band_gap_with_spin_orbit_eV": 0.0, "states_at_fermi_level_with_spin_orbit_per_eV_per_atom": 0.71, "dimensions_of_bonding": 3, "is_polar": false, "nearest_neighbours_Å": {"Rh–Bi": 2.94, "Y–Rh": 2.94}, "neighbours": {"Y": "8 Rh at 2.94 Å and 4 Bi at 3.23 Å [cuboctahedron]", "Rh": "4 Y at 2.94 Å, 4 Bi at 2.94 Å and 4 Rh at 3.23 Å [cuboctahedron]", "Bi": "8 Rh at 2.94 Å and 4 Y at 3.23 Å [cuboctahedron]"}, "shortest_distances_of_other_pairs_Å": {"Y–Y": 3.71, "Bi–Bi": 3.71}, "lowest_mixture_of_other_formulas": [{"formula": "YRh2", "space_group": "Fd-3m", "share_of_atoms": 0.375, "formation_energy_eV_per_atom": -0.774, "structure_is_from": "the Materials Project"}, {"formula": "YRhBi", "space_group": "F-43m", "share_of_atoms": 0.375, "formation_energy_eV_per_atom": -0.853, "structure_is_from": "our own calculations"}, {"formula": "RhBi", "space_group": "P6_3/mmc", "share_of_atoms": 0.25, "formation_energy_eV_per_atom": -0.192, "structure_is_from": "the Materials Project"}], "energy_above_that_mixture_meV_per_atom": 104}, "structure": {"cell": {"a": 4.561, "c": 3.711}, "sites": [["Y", "1a", 0, 0, 0], ["Rh", "2e", 0, 0.5, 0.5], ["Bi", "1c", 0.5, 0.5, 0]], "relaxed_in": "r²SCAN", "before_relaxation": {"source": "a calculated one from the Alexandria database", "space_group": "P4/mmm", "cell": {"a": 4.646, "c": 3.667}, "sites": [["Y", "1a", 0, 0, 0], ["Rh", "2e", 0, 0.5, 0.5], ["Bi", "1c", 0.5, 0.5, 0]]}}, "notes_on_the_results": {"notes": ["Another structure of this formula, one built by analogy with a form of PmRh₂Bi, in space group Fm-3m, lies 9 meV per atom above the crystal.", "The magnetic order is undecided, since the lowest states are too close to rank with confidence. DFT often gives a metal weak moments that the real one lacks, so this one's may not be real."]}, "run_times": {"relaxation_and_ground_state": ["The learned potential PET-MAD, first guess at the structure, which DFT may not use (4 atoms): 7 s on 4 vCPUs (AMD EPYC).", "r²SCAN single point, 8 runs: from 5 s (4 atoms, 384 k-points, light settings) to 48 s (8 atoms, 192 k-points, spin-polarised, light settings) on 4 vCPUs (Intel Xeon), summing to 3.2 min.", "r²SCAN relaxation (4 atoms, 448 k-points, spin-polarised, 7 steps): 33 s on 4 vCPUs (Intel Xeon).", "r²SCAN relaxation, 2 runs (4 atoms, 2,816 k-points): 7 s (6 steps) and 20 s (spin-polarised, 5 steps) on 16 vCPUs.", "r²SCAN single point with band energies (4 atoms, 2,816 k-points, bands at 258 k-points, spin-polarised): 12 s on 16 vCPUs (Intel Xeon).", "r²SCAN single point with density of states (4 atoms, 2,000 k-points, spin-polarised): 10 s on 16 vCPUs (Intel Xeon).", "r²SCAN+SOC single point with density of states (4 atoms, 2,000 k-points): 35 s on 16 vCPUs (Intel Xeon).", "Together these used 38 vCPU-minutes."]}}